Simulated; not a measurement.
{"formula": "MnCu6Au12", "space_group": "R-3", "property": "orbital make-up of the electronic states", "method": {"name": "r²SCAN, with Löwdin's projections of the states", "program": "our DFT code", "known_error": "In our tests on 61 crystals, our DFT code and VASP agreed within 0.05 eV on a centre and 1 point on a share nine times in ten, but another choice of orbitals often changes a share by 10 to 60% of itself, and typically moves a centre by 0.1 eV, or by 0.3 for an early metal's d and 0.7 for a metal's p."}, "notes": ["Our DFT code projects the states on free atoms' orbitals, made orthogonal by Löwdin's method, and our own script averages over energy, so counts and shares are approximate.", "A shell's centre is the mean energy of the middle 80% of its filled states, over all its element's atoms, and its marks are the means around their 10% and 90% points. Its count includes its share of the bonds, so a formally empty shell has one too.", "Energies are from the Fermi level, and states are counted down to −12 eV. A shell may have gaps between its marks, so its centre is a mean and needn't be a level. Weight in a distant band can pull a mark far out, and the centre too.", "Densities of states are of both spins, and are converged to about 5%, except beside narrow peaks and in dips. Those at the Fermi level are averaged over about 0.1 eV, so beside a steep edge they take in its tail.", "These states are calculated without spin–orbit coupling, which would split Au 5d.", "The remaining notes are on the crystal's structure and ground state.", "r²SCAN can give a metal moments that are too large, or that the real one lacks, and can choose the wrong order."], "caution": "Some of these results are doubtful; see the notes after them.", "structure": {"cell": {"a": 12.241, "c": 6.873}, "sites": [["Mn", "3a", 0, 0, 0], ["Cu", "18f", 0.0332, 0.283, 0.3288], ["Au", "18f", 0.0049, 0.1389, 0.6633], ["Au", "18f", 0.065, 0.5585, 0.6705]], "relaxed_in": "r²SCAN", "starting_structure": "a calculated one from the Alexandria database"}, "values": {"filled_shells": {"Mn 3d": {"electrons_per_atom": 5.4, "centre_eV": -3.59, "lower_mark_eV": -5.8, "upper_mark_eV": -2.0}, "Cu 3d": {"electrons_per_atom": 9.8, "centre_eV": -2.4, "lower_mark_eV": -4.1, "upper_mark_eV": -1.7}, "Au 5d": {"electrons_per_atom": 9.7, "centre_eV": -4.73, "lower_mark_eV": -6.6, "upper_mark_eV": -2.4}}, "states_at_the_fermi_level_per_eV_per_atom": 0.26, "mean_states_per_eV_per_atom_in_ranges_from_the_fermi_level": {"−1.5 to 0 eV": 0.32, "−0.3 to 0 eV": 0.29, "0 to 0.3 eV": 0.26, "0 to 1.5 eV": 0.3}, "shares_at_the_fermi_level_percent": {"Au 5d": 17, "Cu 3d": 11, "Mn 3d": 6, "the rest": 66}, "states_at_the_fermi_level_per_eV_per_atom_of_its_element": {"Mn 3d": 0.28, "Cu 3d": 0.096, "Au 5d": 0.071}}, "ground_state": {"method": "r²SCAN", "program": "our DFT code", "energy_above_hull_meV_per_atom": 27, "magnetic_order": "antiferromagnetic"}, "notes_on_the_results": {"notes": ["Within 1.5 eV of the Fermi level the density of states, per eV and atom and averaged over about 0.1 eV, is highest (0.44) at the lower end of that range. Within 1.5 eV of the Fermi level it is lowest (0.25) at +0.20 eV.", "The rest of the states lies in shells that aren't named, such as most elements' outer s, or in no orbital, as between the atoms. At the Fermi level it is so large that the named shells are a poor description. Most metals' empty p shells aren't projected on, so their neighbours' counts and shares take in part of that weight.", "The remaining notes are on the crystal's structure and ground state.", "A non-collinear magnetic order, of which none was calculated, is likely to be lower."]}, "run_times": {"this_property": ["Our DFT code, r²SCAN single point with density of states (38 atoms, 75 k-points, 600-point k-mesh for the density of states, spin-polarised): 22 min on 16 vCPUs (Intel Xeon)."]}}